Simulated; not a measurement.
{"formula": "ZnGaAlF6", "space_group": "P312", "property": "phonon spectrum", "method": {"name": "harmonic phonons by finite displacements in r²SCAN", "program": "The DFT code for the forces and phonopy 4.13 for the dynamical matrices, with our own scripts for the force constants, their interpolation and the sums", "known_error": "In our tests of r²SCAN on insulators without moments, the highest optical frequency at Γ, without any longitudinal shift, was typically 1.3% from the measured one (91 crystals) and the entropy at 298 K 1.2% (62), with nine in ten within about 6 and 4%, but one soft polar mode was 30% too low. Those tests had phonopy's usual interpolation, and not this one, which hasn't been tested against measurement. It's least sure for the softest sound waves, which it can make too stiff or too soft, and so for the displacements, above all in layers, chains or molecules."}, "notes": ["The force constants are from frozen waves at 4 distinct wavevectors, on a superlattice that is at least 10 Å across.", "The LO–TO splitting is from Born charges and ε∞ found by perturbation theory with r²SCAN.", "The optical frequencies at Γ are without the shift of the longitudinal modes.", "The sums over the modes are given whether or not the crystal survives to each temperature, and leave out anharmonicity and thermal expansion.", "An instability between the calculated wavevectors could be missed, as could a weak one to a uniform strain.", "The Debye temperature is that of a Debye spectrum with the same mean frequency, and can lie far from the usual one, which rests on the sound waves.", "The remaining notes are on the crystal's structure and ground state.", "The gap of a halide in r²SCAN is typically 25 to 35% too narrow, by our tests."], "values": {"has_imaginary_modes": false, "highest_frequency_cm-1": 645, "optical_frequencies_at_gamma_cm-1": [53, 63, 63, 117, 131, 131, 181, 217, 222, 222, 254, 254, 340, 340, 363, 363, 405, 422, 422, 452, 527, 558, 566, 566], "highest_longitudinal_frequency_at_gamma_cm-1": 645, "frequencies_at_zone_boundary_cm-1": {"M": [29, 48, 56, 75, 79, 87, 138, 143, 162, 178, 198, 207, 222, 259, 274, 342, 354, 376, 389, 396, 420, 423, 464, 529, 545, 569, 636], "A": [38, 38, 56, 56, 71, 126, 126, 131, 131, 207, 215, 223, 223, 265, 265, 341, 341, 371, 371, 418, 418, 423, 451, 525, 561, 561, 645], "L": [43, 46, 48, 60, 75, 89, 135, 153, 166, 170, 174, 204, 221, 254, 283, 342, 359, 375, 376, 404, 415, 439, 461, 526, 552, 577, 604]}, "dispersion_cm-1": {"(ζ, 0, 0)": {"ζ = 0": [0, 0, 0, 53, 63, 92, 117, 131, 132, 181, 217, 222, 229, 254, 286, 340, 342, 363, 363, 405, 423, 452, 455, 527, 558, 566, 644], "ζ = 1/4*": [21, 39, 57, 66, 77, 106, 108, 129, 136, 175, 208, 225, 238, 263, 265, 341, 351, 363, 377, 400, 423, 437, 462, 528, 551, 568, 640], "ζ = 1/2": [29, 48, 56, 75, 79, 87, 138, 143, 162, 178, 198, 207, 222, 259, 274, 342, 354, 376, 389, 396, 420, 423, 464, 529, 545, 569, 636]}, "(ζ, ζ, 0)": {"ζ = 0": [0, 0, 0, 53, 63, 92, 117, 131, 132, 181, 217, 222, 229, 254, 286, 340, 342, 363, 363, 405, 423, 452, 455, 527, 558, 566, 644], "ζ = 1/3*": [47, 62, 63, 74, 76, 99, 134, 144, 145, 184, 190, 217, 223, 260, 272, 350, 358, 379, 379, 382, 422, 423, 464, 526, 544, 605, 606], "ζ = 1/2": [29, 48, 56, 75, 79, 87, 138, 143, 162, 178, 198, 207, 222, 259, 274, 342, 354, 376, 389, 396, 420, 423, 464, 529, 545, 569, 636]}, "(0, 0, ζ)": {"ζ = 0": [0, 0, 0, 63, 63, 117, 131, 131, 135, 209, 217, 222, 222, 254, 254, 340, 340, 363, 363, 422, 423, 423, 452, 527, 566, 566, 645], "ζ = 1/4*": [23, 24, 48, 61, 62, 121, 130, 131, 132, 206, 218, 222, 223, 258, 260, 340, 341, 365, 368, 420, 421, 422, 452, 526, 562, 565, 645], "ζ = 1/2": [38, 38, 56, 56, 71, 126, 126, 131, 131, 207, 215, 223, 223, 265, 265, 341, 341, 371, 371, 418, 418, 423, 451, 525, 561, 561, 645]}}, "density_of_states": {"bin_width_cm-1": 40, "percent_of_modes": [3, 14, 6, 9, 6, 9, 8, 0, 7, 10, 9, 4, 0, 6, 5, 3, 0]}, "mean_frequency_cm-1": 281, "mean_frequency_by_element_cm-1": {"Zn": 187, "Ga": 65, "Al": 449, "F": 304}, "debye_temperature_of_the_mean_frequency_K": 538, "widest_gap_cm-1": 56, "branch_groups": [{"branches": 13, "range_cm-1": [0, 245], "kinetic_energy_percent": {"F": 55, "Ga": 23, "Zn": 18}}, {"branches": 2, "range_cm-1": [252, 286], "kinetic_energy_percent": {"F": 80, "Zn": 15}}, {"branches": 8, "range_cm-1": [340, 468], "kinetic_energy_percent": {"F": 90}}, {"branches": 1, "range_cm-1": [524, 529], "kinetic_energy_percent": {"F": 98}}, {"branches": 3, "range_cm-1": [543, 645], "kinetic_energy_percent": {"Al": 61, "F": 37}}], "zero_point_energy_meV_per_atom": 52.2, "vibrational_free_energy_meV_per_atom": {"50 K": 52, "100 K": 48, "200 K": 34, "298 K": 10, "600 K": -99, "1000 K": -302}, "vibrational_entropy_J_per_K_mol_atoms": {"50 K": 3.6, "100 K": 9.1, "200 K": 18.8, "298 K": 26.5, "600 K": 42.2, "1000 K": 54.5}, "isochoric_heat_capacity_J_per_K_mol_atoms": {"50 K": 5.5, "100 K": 10.6, "200 K": 17.5, "298 K": 20.7, "600 K": 23.7, "1000 K": 24.5}, "isochoric_specific_heat_at_298_K_J_per_g_K": 0.676, "mean_on_site_force_constant_N_per_m": {"Zn": 185, "Ga": 24, "Al": 379, "F": 129}, "rms_displacement_along_one_axis_at_298_K_Å": {"Zn": 0.126, "Ga": 0.193, "Al": 0.117, "F": 0.144}, "rms_displacement_along_one_axis_at_0_K_Å": {"Zn": 0.048, "Ga": 0.066, "Al": 0.05, "F": 0.067}, "rms_displacement_by_axis_at_298_K_Å": {"Zn": {"c": 0.157, "perpendicular to c": 0.107}, "Ga": {"c": 0.22, "perpendicular to c": 0.177}, "Al": {"c": 0.139, "perpendicular to c": 0.104}, "F": {"c": 0.161, "perpendicular to c": 0.135}}}, "structure": {"cell": {"a": 5.162, "c": 5.583}, "sites": [["Zn", "1a", 0, 0, 0], ["Ga", "1d", "1/3", "2/3", 0.5], ["Al", "1e", "2/3", "1/3", 0], ["F", "6l", 0.3644, 0.0572, 0.8156]], "relaxed_in": "r²SCAN", "starting_structure": "a calculated one from the Alexandria database"}, "ground_state": {"method": "r²SCAN", "program": "dft", "energy_above_hull_meV_per_atom": 118, "magnetic_order": "none"}, "notes_on_the_results": {"notes": ["For the interpolation, each force constant, apart from the dipoles' part, which is summed by Ewald's method, is shared among its pair's periodic images, with weights that fall as the seventh power of their distance, and the shares are then adjusted to meet Born and Huang's conditions of rotational invariance and zero stress. That leaves the modes at the superlattice's own wavevectors as they were calculated.", "The zone's boundary is listed only where a wave doubles the cell. The softest mode there has 49% of its kinetic energy on Ga, 33% on F and 14% on Zn. Ga moves furthest.", "The dispersion's lines are in the reciprocal axes of the conventional cell, and run from Γ up to the wave that doubles the primitive cell. A point with * is interpolated, which is least sure for the lowest branches, and can make a real mode imaginary, or an imaginary one real. At ζ = 0 the longitudinal modes have their shift for that direction."]}, "run_times": {"this_property": ["r²SCAN single point, 47 runs: from 9 s (9 atoms, 96 k-points) to 20 s (18 atoms, 48 k-points) on 4 vCPUs (AMD EPYC), summing to 13 min.", "r²SCAN DFPT permittivity and Born charges with their ground state (9 atoms, 81 k-points, further k-points of its own for the field's response): 14 s on 4 vCPUs (AMD EPYC).", "phonopy, phonon spectrum and thermal properties from given force constants (9 atoms): 3 s on 4 vCPUs (Intel Xeon).", "phonopy, phonon spectrum and thermal properties from given force constants (9 atoms): 12 s on 1 vCPU (Intel Xeon).", "phonopy, phonon density of states from given force constants (9 atoms): 5 s on 1 vCPU (Intel Xeon).", "phonopy, phonon dispersion from given force constants (9 atoms): 1 s on 1 vCPU (Intel Xeon).", "Together these used 53 vCPU-minutes."]}}